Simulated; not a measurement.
{"formula": "MgMnInO4", "space_group": "P4_122", "property": "lattice thermal conductivity", "of": {"temperature_K": 300}, "method": {"name": "the phonons' Boltzmann equation with three-phonon, four-phonon and isotope scattering but none by spins, and wave-like tunnelling between branches, on forces from r²SCAN+U", "program": "The DFT code, phono3py 4.13 and FourPhonon 1.3, with our own scripts for the force constants", "known_error": "In our test of r²SCAN near 300 K on 44 crystals that are bonded in three dimensions, it lay typically 13% above single crystals' measured values and 50% above polycrystals', and one in ten was off by a factor of 2. None of those was a metal or a magnet, or held hydrogen."}, "notes": ["The conductivity is a mean over directions, for the perfect lattice as it is at 0 K, whether or not that survives to this temperature.", "The force constants were fitted to the forces in 26 randomly displaced supercells, with Born charges found by perturbation theory with PBEsol+U, on the crystal as relaxed in that, with a U of 3.9 eV on Mn.", "The forces are those of the antiferromagnetic state that was calculated, at 0 K. Heat that the spins carry is left out, and so is their scattering of phonons. That scattering would lower the lattice's part, above all where the spins are disordered. In our test at 300 K, MnF₂, MnO and MnTe, and NiO and Fe₂O₃ with a U, came out at 0.7 to 1.4 times their measured conductivities, but Cr₂O₃ at 3.4 times.", "The strongest bonds set the cubic forces' share, which says little of a loosely held atom.", "The carriers' medians are weighted by the heat that each mode carries, and that of the free path needn't be the product of the other two. These medians follow whichever modes still carry the heat, so more scattering can raise them.", "Branches are counted from the lowest at each wavevector.", "The phonons' mesh has 245 wavevectors, and a listed mode's share of the heat is that of all its equivalent wavevectors together. The modes nearest Γ also stand for the longer waves that the mesh misses, so their shares, and those of the lowest frequencies, depend on the mesh.", "Tunnelling between branches is in the conductivity, and is left out of the shares of the heat and of the medians.", "The crystal is taken as perfectly ordered, and any mixing of its elements on one kind of site, as in a solid solution, would usually lower the conductivity, and greatly if their masses differ widely.", "An element's sites are numbered in the order in which the structure lists them.", "The heat capacity and the diffusivity too are the vibrations' alone.", "Wavevectors q are in the reciprocal axes of the conventional cell.", "The remaining notes are on the crystal's structure and ground state.", "In our tests on oxides, the gap in r²SCAN with a U missed measured ones by 0.5 eV on average, and was about as often too wide as too narrow.", "r²SCAN+U can choose the wrong magnetic order, or give one to a crystal that really has none."], "structure": {"cell": {"a": 5.961, "c": 9.115}, "sites": [["Mg", "4a", 0, 0.2462, 0], ["Mn", "4b", 0.5, 0.2441, 0], ["In", "4c", 0.2564, 0.2564, 0.375], ["O", "8d", 0.0208, 0.2599, 0.7621], ["O", "8d", 0.2606, 0.4674, 0.9911]], "relaxed_in": "r²SCAN+U (U = 1.7 eV on Mn)", "starting_structure": "a calculated one from the Open Quantum Materials Database"}, "values": {"conductivity_W_per_m_K": 14, "conductivity_by_axis_W_per_m_K": {"a": 15, "b": 15, "c": 13}, "isotopically_pure_conductivity_W_per_m_K": 14, "conductivity_in_100_nm_grains_W_per_m_K": 7.5, "conductivity_by_axis_within_one_100_nm_grain_W_per_m_K": {"a": 8.2, "b": 8.2, "c": 6.0}, "frequency_below_which_heat_is_carried_in_100_nm_grains_cm-1": {"50%": 88, "90%": 229}, "percent_of_heat_by_the_lowest_three_branches_in_100_nm_grains": 57, "lattice_thermal_diffusivity_mm2_per_s": 5.3, "isochoric_heat_capacity_MJ_per_m3_K": 2.74, "heat_carriers": {"median_free_path_nm": 100, "median_speed_km_per_s": 3.5, "median_lifetime_ps": 24, "percent_of_heat_capacity_that_carries_half_the_heat": 0.64}, "frequency_below_which_heat_is_carried_cm-1": {"50%": 65, "90%": 162}, "percent_of_heat_by_frequency_cm-1": {"0 to 50": 30, "50 to 75": 32, "75 to 100": 16, "100 to 125": 9, "125 to 150": 2, "150 to 175": 3, "175 to 200": 3, "200 to 225": 1, "225 to 250": 1, "over 250": 4}, "percent_of_heat_by_branch": {"1": 23, "2": 33, "3": 20, "4": 4, "5": 3, "6": 2, "7 to 84": 15}, "modes_that_carry_the_most_heat": [{"branch": 2, "at": "q = (1/7, 0, 0)", "equivalent_wavevectors": 4, "frequency_cm-1": 31, "speed_km_per_s": 3.9, "lifetime_ps": 180, "percent_of_heat": 7.8}, {"branch": 3, "at": "q = (1/7, 0, 0)", "equivalent_wavevectors": 4, "frequency_cm-1": 56, "speed_km_per_s": 6.8, "lifetime_ps": 38, "percent_of_heat": 5.1}, {"branch": 2, "at": "q = (1/7, 1/7, 1/5)", "equivalent_wavevectors": 8, "frequency_cm-1": 56, "speed_km_per_s": 3.9, "lifetime_ps": 60, "percent_of_heat": 4.0}, {"branch": 2, "at": "q = (0, 0, 1/5)", "equivalent_wavevectors": 2, "frequency_cm-1": 28, "speed_km_per_s": 3.8, "lifetime_ps": 210, "percent_of_heat": 4.0}, {"branch": 1, "at": "q = (0, 0, 1/5)", "equivalent_wavevectors": 2, "frequency_cm-1": 28, "speed_km_per_s": 3.8, "lifetime_ps": 210, "percent_of_heat": 3.9}, {"branch": 3, "at": "q = (1/7, 0, 1/5)", "equivalent_wavevectors": 8, "frequency_cm-1": 75, "speed_km_per_s": 6.5, "lifetime_ps": 17, "percent_of_heat": 3.5}, {"branch": 1, "at": "q = (1/7, 0, 1/5)", "equivalent_wavevectors": 8, "frequency_cm-1": 33, "speed_km_per_s": 3.3, "lifetime_ps": 54, "percent_of_heat": 2.9}, {"branch": 1, "at": "q = (1/7, 1/7, 0)", "equivalent_wavevectors": 4, "frequency_cm-1": 43, "speed_km_per_s": 3.7, "lifetime_ps": 83, "percent_of_heat": 2.8}], "heat_capacity_weighted_anharmonic_linewidth_percent_of_frequency": 1.5, "cubic_forces_at_classical_thermal_displacements_percent_of_harmonic": 16, "four_phonon_percent_of_heat_carrying_phonons_scattering": 3, "tunnelling_percent_of_conductivity": 5}, "ground_state": {"method": "r²SCAN+U", "program": "dft", "energy_above_hull_meV_per_atom": 35, "magnetic_order": "antiferromagnetic"}, "notes_on_the_results": {"notes": ["The conductivity would be 3% higher without four-phonon scattering, and unchanged in the relaxation-time approximation.", "Our own correction for the longest sound waves, which phono3py's mesh samples poorly, gives 16% of the conductivity.", "The grains' walls are taken to scatter every phonon. The conductivity in grains includes 0.71 W/(m K) of tunnelling, which was calculated again with the walls' scattering added to the modes' widths. The values by axis within one grain include tunnelling.", "Tunnelling isn't calculated again for the mean values without four-phonon scattering and with one isotope of each element, but is held at 0.69 W/(m K).", "By the fitted force constants, the lowest optical mode at Γ is 99 cm⁻¹, moving the atoms mostly perpendicular to c, with 69% of its kinetic energy on In, 15% on Mn and 13% on O; and the lowest mode of the waves that double the cell, at Z, is 67 cm⁻¹, moving the atoms mostly perpendicular to c, with 51% of its kinetic energy on In, 21% on O (11% on O2 and 11% on O1) and 20% on Mn. A mode can be low because its atoms are heavy, so these shares needn't show which atom is held most loosely.", "A separate calculation of its harmonic spectrum, by frozen waves, found no imaginary mode at its own wavevectors."]}, "run_times": {"this_property": ["Drawing of randomly displaced supercells: 4 s on 4 vCPUs (AMD EPYC).", "r²SCAN+U single point, 30 runs (spin-polarised): from 72 s (280 atoms, 2 k-points) to 12 min (280 atoms, 2×2×2 k-mesh) on 16 vCPUs, summing to 2.0 h.", "PBEsol+U single point, 3 runs (56 atoms, spin-polarised): from 9 s to 21 s (both of those: 3×3×3 k-mesh) on 16 vCPUs, summing to 46 s.", "PBEsol+U search for the lowest filling of the orbitals (56 atoms, 4 k-points, spin-polarised, light settings): 26 s on 4 vCPUs (Intel Xeon).", "PBEsol+U relaxation (56 atoms, 3×3×3 k-mesh, spin-polarised, 4 steps): 28 s on 16 vCPUs (Intel Xeon).", "PBEsol+U single point with band energies, 2 runs (56 atoms, 64 k-points, spin-polarised): 33 s (bands at 23 k-points) and 92 s (bands at 52 k-points) on 16 vCPUs.", "PBEsol+U DFPT permittivity and Born charges with their ground state (56 atoms, 36 k-points, further k-points of its own for the field's response, spin-polarised): 62 s on 16 vCPUs (AMD EPYC).", "phono3py and FourPhonon, phonon Boltzmann transport with three-phonon scattering and randomly sampled four-phonon processes, after a fit of force constants to given forces (28 atoms, 245 three-phonon q-points): 5.2 min on 16 vCPUs (AMD EPYC).", "Together these used 35 vCPU-hours."]}}